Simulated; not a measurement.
{"formula": "TiTaMn", "space_group": "Imma", "property": "relaxed structure and formation energy", "method": {"name": "r²SCAN", "program": "dft", "known_error": "On magnetic metals in our tests, it missed measured formation enthalpies by 0.08 eV per atom and volumes by 2% on average. Its competing phases and elements may have used any of our builds. Put on one zero, their energies agreed within 0.13 meV per atom in nine of ten, but about one magnetic run in fifty ended in another state."}, "notes": ["A learned potential took the relaxation's first steps, and DFT finished it. No distortion of lower symmetry was looked for, except any that an order of spins or orbitals brings, so the crystal may be unstable against one.", "The values with spin–orbit coupling rest on a further run, with no atom moved and the spins started along c. All the others leave it out.", "The hull is built from a list of measured and predicted phases of these elements, in the same method. Most of those were relaxed by a learned potential and then loosely by DFT, which in a few left the potential's cell as it was.", "In our tests the cohesive energies of 22 transition metals missed by 0.4 eV per atom on average, and a compound carries its elements' errors in proportion.", "The states at the Fermi level are averaged over about 0.1 eV.", "The formation energy is relative to ω-Ti (lower in r²SCAN than its usual form), bcc Ta and antiferromagnetic δ-Mn (lower in r²SCAN than its usual form).", "Our list of phases has no other structure of this formula, so none was compared.", "r²SCAN can give a metal moments that are too large, or that the real one lacks, and can choose the wrong order."], "values": {"formation_energy_eV_per_atom": 0.033, "energy_above_hull_meV_per_atom": 123, "cohesive_energy_eV_per_atom": 5.26, "band_gap_eV": 0.0, "states_at_fermi_level_per_eV_per_atom": 0.54, "unenhanced_sommerfeld_coefficient_mJ_per_K2_per_mol_of_atoms": 1.27, "density_g_per_cm3": 9.78, "volume_Å3_per_atom": 16.06, "magnetic_order": "ferrimagnetic", "kind_of_order_is_decided_in_this_method": true, "net_moment_μB_per_formula_unit": 0.49, "formation_energy_with_spin_orbit_eV_per_atom": 0.028, "band_gap_with_spin_orbit_eV": 0.0, "states_at_fermi_level_with_spin_orbit_per_eV_per_atom": 0.56, "dimensions_of_bonding": 3, "is_polar": false, "nearest_neighbours_Å": {"Ta–Mn": 2.55, "Ti–Mn": 2.85}, "neighbours": {"Ti": "6 Mn (2 at 2.85 and 4 at 3.13 Å), 6 Ta (2 at 2.97 and 4 at 3.02 Å) and 4 Ti (2 at 3.15 and 2 at 3.16 Å)", "Ta": "4 Mn at 2.55 Å, 2 Ta at 2.70 Å and 6 Ti (2 at 2.97 and 4 at 3.02 Å) [icosahedron]", "Mn": "4 Ta at 2.55 Å, 2 Mn at 2.58 Å and 6 Ti (2 at 2.85 and 4 at 3.13 Å) [icosahedron]"}, "lowest_mixture_of_other_formulas": [{"formula": "TiTa5Mn6", "space_group": "Cmmm", "share_of_atoms": 0.667, "formation_energy_eV_per_atom": -0.135, "structure_is_from": "Alexandria"}, {"formula": "Ti", "share_of_atoms": 0.278}, {"formula": "Ta", "space_group": "P-42_1m", "share_of_atoms": 0.056, "formation_energy_eV_per_atom": -0.01, "lies_below_the_elements_reference": true, "structure_is_from": "the Materials Project"}], "energy_above_that_mixture_meV_per_atom": 123}, "structure": {"cell": {"a": 5.161, "b": 5.394, "c": 6.923}, "sites": [["Ti", "4e", 0, 0.25, 0.6178], ["Ta", "4a", 0, 0, 0], ["Mn", "4c", 0.25, 0.25, 0.25]], "relaxed_in": "r²SCAN", "before_relaxation": {"source": "a guess, made by putting other elements into a known structure and scaling its cell", "space_group": "Imma", "cell": {"a": 5.023, "b": 5.349, "c": 6.899}, "sites": [["Ti", "4e", 0, 0.25, 0.6164], ["Ta", "4a", 0, 0, 0], ["Mn", "4c", 0.25, 0.25, 0.25]]}}, "run_times": {"relaxation_and_ground_state": ["The learned potential PET-OMat, first guess at the structure, which DFT may not use (6 atoms): 6 s on 4 vCPUs (AMD EPYC).", "r²SCAN single point, 2 runs (6 atoms, spin-polarised): 23 s (300 k-points, light settings) and 29 s (108 k-points) on 4 vCPUs (Intel Xeon).", "r²SCAN relaxation, 3 runs (spin-polarised): from 14 s (12 atoms, 200 k-points, 5 steps) to 27 s (12 atoms, 240 k-points, 7 steps) on 16 vCPUs, summing to 57 s.", "r²SCAN relaxation (6 atoms, 432 k-points, 6 steps): 14 s on 4 vCPUs (Intel Xeon).", "r²SCAN single point, 16 runs: from 10 s (6 atoms, 7×7×7 k-mesh, spin-polarised, light settings) to 50 s (6 atoms, 300 k-points, spin-polarised, light settings) on 4 vCPUs (Intel Xeon), summing to 6.8 min.", "r²SCAN single point, 7 runs (spin-polarised): from 6 s (12 atoms, 150 k-points, light settings) to 43 s (12 atoms, 500 k-points) on 16 vCPUs, summing to 2.2 min.", "r²SCAN single point with band energies (6 atoms, 10×10×10 k-mesh, bands at 371 k-points, spin-polarised): 10 s on 16 vCPUs (AMD EPYC).", "r²SCAN single point with density of states (6 atoms, 6×6×6 k-mesh, 12×12×12 k-mesh for the density of states, spin-polarised): 11 s on 16 vCPUs (Intel Xeon).", "r²SCAN+SOC single point with density of states (6 atoms, 6×6×6 k-mesh, 12×12×12 k-mesh for the density of states): 15 s on 16 vCPUs (AMD EPYC).", "Together these used 93 vCPU-minutes."]}}